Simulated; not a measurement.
{"formula": "SrScMg2In4", "space_group": "R-3m", "property": "Bader charges", "method": {"name": "r²SCAN, with Bader's analysis of the density", "program": "our DFT code", "known_error": "In our tests on over 100 crystals, our DFT code's and VASP's mean charges of an element differed by 0.01 e in the median, and by about 0.3 e at most, in perchlorates, where our DFT code's match a calculation with all the electrons."}, "notes": ["A Bader charge is not an oxidation state: in a salt it's usually smaller, and in an alloy it also counts how the atoms share the space.", "Our own script averages the atoms' charges, and gives any maximum of the density on a bond between two like atoms of a non-metal or metalloid to those atoms.", "Electrons between the atoms, as in an electride, count as an atom's unless the density has a maximum there."], "structure": {"cell": {"a": 4.836, "c": 31.584}, "sites": [["Sr", "3a", 0, 0, 0], ["Sc", "3b", 0, 0, 0.5], ["Mg", "6c", 0, 0, 0.2335], ["In", "6c", 0, 0, 0.1268], ["In", "6c", 0, 0, 0.3999]], "relaxed_in": "r²SCAN", "starting_structure": "a calculated one from the Alexandria database"}, "values": {"mean_charges_e": {"Sr": 1.38, "Sc": 1.36, "Mg": 1.44, "In": -1.41}, "mean_basin_volumes_Å3": {"Sr": 23.2, "Sc": 13.5, "Mg": 8.3, "In": 40.0}}, "ground_state": {"method": "r²SCAN", "program": "our DFT code", "energy_above_hull_meV_per_atom": 102, "magnetic_order": "none"}, "run_times": {"this_property": ["Our DFT code, r²SCAN single point with Bader charges (8 atoms, 400 k-points): 28 s on 4 vCPUs (Intel Xeon)."]}}